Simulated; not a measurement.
{"formula": "Ba2ScO3F", "space_group": "I4mm", "property": "second-order optical susceptibility", "method": {"name": "r²SCAN perturbation theory to third order, for the electrons at low frequency with the ions held", "program": "The DFT code, with our own scripts for the figures over directions", "known_error": "In our tests on 17 crystals with gaps over 1.5 eV in r²SCAN, a main entry was typically 15% from the one measured with infrared light and at worst 3 times it, in NaNO₂, and small entries were far rougher."}, "notes": ["The response has local fields but no excitons, and keeps r²SCAN's own gap, which is about 4.0 eV on its k-mesh, though a mesh can miss the band edges.", "d is half of χ⁽²⁾, in Voigt's notation with x, y and z along a, b and c. Symmetry, and Kleinman's at low frequency, gives the entries that aren't listed, and all change sign in the inverted crystal.", "A powder's d is Kurtz and Perry's root mean square over orientations, which ignores phase matching. The largest d is a size, without its sign.", "Miller's ratio is the powder's d over the cube of the mean linear susceptibility.", "The remaining notes are on the crystal's structure and ground state.", "The gap in r²SCAN is typically 20 to 30% too narrow, by our tests."], "values": {"powder_d_pm_per_V": 1.17, "largest_d_with_pump_and_harmonic_polarised_alike_pm_per_V": 1.65, "light_polarised_for_that_d": "along c", "d_pm_per_V": {"d33": 1.65, "d31": 0.76}, "refractive_indices_for_light_polarised": {"across c": 1.931, "along c": 1.889}, "miller_ratio_pm_per_V": 0.061}, "structure": {"cell": {"a": 4.148, "c": 13.523}, "sites": [["Ba", "2a", 0, 0, 0], ["Ba", "2a", 0, 0, 0.275], ["Sc", "2a", 0, 0, 0.6258], ["O", "2a", 0, 0, 0.4764], ["O", "4b", 0, 0.5, 0.1447], ["F", "2a", 0, 0, 0.8036]], "relaxed_in": "r²SCAN", "starting_structure": "a calculated one from the Materials Project"}, "ground_state": {"method": "r²SCAN", "program": "dft", "energy_above_hull_meV_per_atom": 0, "magnetic_order": "none"}, "run_times": {"this_property": ["r²SCAN DFPT Raman tensors and χ⁽²⁾ with their ground state (7 atoms, 4×4×4 k-mesh, 6×6×6 k-mesh for the density and further k-points of its own for the field's response): 25 s on 16 vCPUs (Intel Xeon)."]}}